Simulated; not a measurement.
{"formula": "Ca2Pd3AuSn4", "space_group": "P-4m2", "property": "relaxed structure and formation energy", "method": {"name": "r²SCAN", "program": "dft", "known_error": "On alloys and other crystals with few anions or none in our tests, it missed measured formation enthalpies by 0.05 eV per atom and volumes by 1.5% on average. Its competing phases and elements may have used any of our builds. Put on one zero, their energies agreed within 0.13 meV per atom in nine of ten, but about one magnetic run in fifty ended in another state."}, "notes": ["A learned potential took the relaxation's first steps, and DFT finished it. No distortion of lower symmetry was looked for, except any that an order of spins or orbitals brings, so the crystal may be unstable against one.", "The values with spin–orbit coupling rest on a further run, with no atom moved. All the others leave it out.", "The hull is built from a list of measured and predicted phases of these elements, in the same method. Most of those were relaxed by a learned potential and then loosely by DFT, which in a few left the potential's cell as it was.", "In our tests the cohesive energies of 22 transition metals missed by 0.4 eV per atom on average, and a compound carries its elements' errors in proportion.", "The states at the Fermi level are averaged over about 0.1 eV.", "A label such as Pd1 counts that element's sites, in the structure's order.", "The formation energy is relative to fcc Ca, fcc Pd (ferromagnetic in r²SCAN, unlike the real metal; the moments lower that metal by about 10 meV per Pd atom), fcc Au and grey Sn.", "Our list of phases has no other structure of this formula, so none was compared.", "r²SCAN puts grey tin, the reference for Sn, about 0.1 eV per atom too far below white tin, the metal (against the real difference in Mehl et al., arXiv:2010.07168). So a metal's formation energy can be about 0.1 eV too high for each Sn atom, as our fit to measured intermetallics also finds, with a wide scatter. That changes its energy above the hull only where elemental Sn is a competing phase."], "structure": {"cell": {"a": 4.559, "c": 10.927}, "sites": [["Ca", "2g", 0, 0.5, 0.2436], ["Pd", "1a", 0, 0, 0], ["Pd", "2g", 0, 0.5, 0.6299], ["Au", "1b", 0.5, 0.5, 0], ["Sn", "1c", 0.5, 0.5, 0.5], ["Sn", "1d", 0, 0, 0.5], ["Sn", "2g", 0, 0.5, 0.8676]], "relaxed_in": "r²SCAN", "before_relaxation": {"source": "a calculated one from the Alexandria database", "space_group": "P-4m2", "cell": {"a": 4.56, "c": 11.153}, "sites": [["Ca", "2g", 0, 0.5, 0.2441], ["Pd", "1a", 0, 0, 0], ["Pd", "2g", 0, 0.5, 0.6326], ["Au", "1b", 0.5, 0.5, 0], ["Sn", "1c", 0.5, 0.5, 0.5], ["Sn", "1d", 0, 0, 0.5], ["Sn", "2g", 0, 0.5, 0.8673]]}}, "values": {"formation_energy_eV_per_atom": -0.645, "energy_above_hull_meV_per_atom": 50, "cohesive_energy_eV_per_atom": 3.94, "band_gap_eV": 0.0, "states_at_fermi_level_per_eV_per_atom": 0.4, "unenhanced_sommerfeld_coefficient_mJ_per_K2_per_mol_of_atoms": 0.95, "density_g_per_cm3": 7.83, "volume_Å3_per_atom": 22.71, "magnetic_order": "none", "formation_energy_with_spin_orbit_eV_per_atom": -0.644, "band_gap_with_spin_orbit_eV": 0.0, "states_at_fermi_level_with_spin_orbit_per_eV_per_atom": 0.4, "dimensions_of_bonding": 3, "is_polar": false, "nearest_neighbours_Å": {"Pd–Sn": 2.6, "Au–Sn": 2.7, "Ca–Sn": 3.45}, "neighbours": {"Ca": "8 Sn (4 at 3.45 and 4 at 3.61 Å), 6 Pd (2 at 3.50 and 4 at 3.51 Å) and 2 Au at 3.50 Å [1 more Sn at 4.11 Å]", "Pd1": "4 Sn at 2.70 Å, 4 Au at 3.22 Å and 4 Ca at 3.50 Å", "Pd2": "5 Sn (1 at 2.60 and 4 at 2.69 Å) and 4 Ca at 3.51 Å", "Au": "4 Sn at 2.70 Å, 4 Pd at 3.22 Å and 4 Ca at 3.50 Å", "Sn1 and Sn2": "4 Pd at 2.69 Å, 4 Sn at 3.22 Å and 4 Ca at 3.61 Å [distorted cuboctahedron]", "Sn3": "3 Pd (1 at 2.60 and 2 at 2.70 Å), 2 Au at 2.70 Å and 4 Ca at 3.45 Å [1 more Ca at 4.11 Å]"}, "lowest_mixture_of_other_formulas": [{"formula": "PdSn", "space_group": "Pnma", "share_of_atoms": 0.4, "formation_energy_eV_per_atom": -0.503, "structure_is_from": "the Materials Project"}, {"formula": "CaAuSn", "space_group": "Pnma", "share_of_atoms": 0.3, "formation_energy_eV_per_atom": -0.802, "structure_is_from": "the Materials Project"}, {"formula": "CaPdSn", "space_group": "Pnma", "share_of_atoms": 0.3, "formation_energy_eV_per_atom": -0.843, "structure_is_from": "the Materials Project"}], "energy_above_that_mixture_meV_per_atom": 50}, "notes_on_the_results": {"notes": ["No lower state came from starting with parallel spins."]}, "run_times": {"relaxation_and_ground_state": ["The learned potential PET-MAD, first guess at the structure, which DFT may not use (10 atoms): 11 s on 4 vCPUs (Intel Xeon).", "r²SCAN single point, 5 runs (10 atoms): from 14 s (144 k-points, light settings) to 29 s (384 k-points) on 4 vCPUs (AMD EPYC), summing to 1.9 min.", "r²SCAN relaxation (10 atoms, 192 k-points, 4 steps): 12 s on 16 vCPUs (AMD EPYC).", "r²SCAN single point with band energies (10 atoms, 196 k-points, bands at 121 k-points): 19 s on 16 vCPUs (AMD EPYC).", "r²SCAN single point with density of states (10 atoms, 147 k-points, 1,176-point k-mesh for the density of states): 19 s on 16 vCPUs (AMD EPYC).", "r²SCAN+SOC single point with density of states (10 atoms, 147 k-points, 1,176-point k-mesh for the density of states): 57 s on 16 vCPUs (AMD EPYC).", "Together these used 37 vCPU-minutes."]}}